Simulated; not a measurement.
{"formula": "SrCa2Mg2", "space_group": "P2_1/m", "property": "magnetic ground state among collinear orders", "method": {"name": "r²SCAN", "program": "dft", "known_error": "On metals with no moment on V to Ni or in an f shell in our tests, it told rightly whether a magnet has a net moment or is an antiferromagnet in 4 of 7, gave moments to 7 of 18 that have no magnetic order, and made weak magnets' moments several times too large. Its competing phases and elements may have used any of our builds. Put on one zero, their energies agreed within 0.13 meV per atom in nine of ten, but about one magnetic run in fifty ended in another state."}, "notes": ["The moments are spins alone, and a site's is that within a sphere whose radius is about 0.4 of its atom's shortest bond.", "A label such as Ca1 counts that element's sites, in the structure's order.", "The polarisation is averaged over about 0.1 eV."], "caution": "Some of these results are doubtful; see the notes after them.", "structure": {"cell": {"a": 4.036, "b": 5.912, "c": 15.221, "beta": 97.53}, "sites": [["Sr", "2e", 0.1457, 0.25, 0.29], ["Ca", "2e", 0.7694, 0.25, 0.5368], ["Ca", "2e", 0.9538, 0.25, 0.9077], ["Mg", "2e", 0.3622, 0.25, 0.7242], ["Mg", "2e", 0.5467, 0.25, 0.0929]], "relaxed_in": "r²SCAN", "starting_structure": "a calculated one from the Alexandria database"}, "values": {"magnetic_order": "ferromagnetic", "kind_of_order_is_decided_in_this_method": false, "net_moment_μB_per_formula_unit": 0.08, "magnetisation_T": 0.005, "site_moments_μB": {"Ca1": 0.06}, "spin_polarisation_at_fermi_level_percent": 14, "list_of_orders": [{"order": "weak moments", "energy_meV_per_magnetic_atom": 0}, {"order": "no moments", "energy_meV_per_magnetic_atom": 7.7}]}, "ground_state": {"method": "r²SCAN", "program": "dft", "energy_above_hull_meV_per_atom": 53}, "notes_on_the_results": {"notes": ["By their coarse meshes of k-points, the list's energies can be several meV off.", "The crystal's structure is within 0.1 Å of space group Cmcm.", "The magnetic order is undecided, since the lowest states are too close to rank with confidence. The values are for one of them. DFT often gives a metal weak moments that the real one lacks, so this one's may not be real.", "No state is clearly lower than this one, of those found from seven collinear starts. The list's distances and energies, per magnetic atom, are from rougher runs with fewer k-points, on the structure relaxed from parallel spins. With the two compared states relaxed and with the full k-points, the best other state, which has no moments, lies 3.6 meV per magnetic atom higher. One rougher run, whose opposed spins are slight within the atomic spheres, ended 0.1 meV per magnetic atom above parallel spins, and isn't counted among the other states. The atoms that count as magnetic here are half of the Ca."]}}